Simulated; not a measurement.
{"formula": "Ba7Al4Sb9", "space_group": "Pmmn", "property": "Mössbauer parameters", "of": {"nucleus": "121Sb"}, "method": {"name": "r²SCAN+rVV10", "program": "dft", "known_error": "In our tests its isomer shifts missed 16 measured ones by 0.5 mm/s on average, and its quadrupole couplings missed 83 measured ones of various elements, three of them Sb's, by 10% in the median."}, "notes": ["The parameters are for atoms at rest. Velocities are for the γ ray of 37.13 keV. The coupling is eQVzz, for the ground level's tabulated quadrupole moment Q of −543 mb (Stone, IAEA, INDC(NDS)-0833, 2021). A site's number counts its element's sites in the structure's order.", "The isomer shift is against InSb, from the density at the nucleus by a straight line that is fitted to the measured shifts of 16 sites. In our tests that line put InSb itself at +0.47 mm/s, and not at zero. How well it ranks similar crystals hasn't been tested.", "Spin–orbit coupling is left out, which can move the gradients at and beside Sb. In our tests it moved some heavy elements' by next to nothing, and Bi's in Bi₂Se₃ by over half.", "Where the asymmetry is near 1, the signs and Vzz's axis say little."], "values": {"sites": {"Sb1": {"isomer_shift_mm_per_s": 1.04, "quadrupole_coupling_mm_per_s": -4.57, "Vzz_1e21_V_per_m2": 10.4, "asymmetry": 0.42, "Vzz_axis": "along b"}, "Sb2": {"isomer_shift_mm_per_s": -0.09, "quadrupole_coupling_mm_per_s": -11.3, "Vzz_1e21_V_per_m2": 25.8, "asymmetry": 0.96, "Vzz_axis": "along c"}, "Sb3": {"isomer_shift_mm_per_s": -0.08, "quadrupole_coupling_mm_per_s": -10.49, "Vzz_1e21_V_per_m2": 23.9, "asymmetry": 0.89, "Vzz_axis": "along c"}, "Sb4": {"isomer_shift_mm_per_s": 1.08, "quadrupole_coupling_mm_per_s": -5.47, "Vzz_1e21_V_per_m2": 12.5, "asymmetry": 0.27, "Vzz_axis": "towards a neighbouring Al"}, "Sb5": {"isomer_shift_mm_per_s": 0.82, "quadrupole_coupling_mm_per_s": 7.27, "Vzz_1e21_V_per_m2": -16.6, "asymmetry": 0.82, "Vzz_axis": "at 89° to its shortest bond (to Al)"}}, "mean_isomer_shift_mm_per_s": 0.7}, "structure": {"origin_choice": 2, "cell": {"a": 10.854, "b": 18.137, "c": 7.178}, "sites": [["Ba", "2a", 0.25, 0.25, 0.0885], ["Ba", "4e", 0.25, 0.5366, 0.0441], ["Ba", "8g", 0.0233, 0.6257, 0.5475], ["Al", "4e", 0.25, 0.123, 0.7412], ["Al", "4f", 0.5728, 0.25, 0.9409], ["Sb", "2a", 0.25, 0.25, 0.5494], ["Sb", "2b", 0.25, 0.75, 0.3298], ["Sb", "2b", 0.25, 0.75, 0.7894], ["Sb", "4e", 0.25, 0.0085, 0.5193], ["Sb", "8g", 0.0411, 0.1187, 0.9531]], "relaxed_in": "r²SCAN+rVV10", "starting_structure": "a calculated one from the Materials Project"}, "ground_state": {"method": "r²SCAN+rVV10", "program": "dft", "energy_above_hull_meV_per_atom": 0, "magnetic_order": "none"}, "notes_on_the_results": {"notes": ["By Löwdin's projections, Sb2's valence shell holds 1.56 s and 3.69 p electrons, of which the p orbital along the axis of Vzz holds 1.04 electrons, and the two across it 1.33 each on average; Sb3's valence shell holds 1.56 s and 3.70 p electrons, of which the p orbital along the axis of Vzz holds 1.05 electrons, and the two across it 1.33 each on average; Sb5's valence shell holds 1.49 s and 3.79 p electrons, of which the p orbital along the axis of Vzz holds 1.41 electrons, and the two across it 1.19 each on average. These counts move charge from anions to cations, so they compare only between sites with like neighbours, and to about 0.03 electron. In our tests such counts followed large changes of a gradient, but not always those of about 10%. In a few test crystals an s electron was worth about −19 mm/s of shift, and a p electron +1."]}, "run_times": {"this_property": ["r²SCAN+rVV10 single point with electric field gradients, 2 runs (40 atoms): 38 s (40 k-points) and 70 s (105 k-points) on 16 vCPUs (AMD EPYC).", "r²SCAN+rVV10 single point (40 atoms, 60 k-points): 85 s on 16 vCPUs (AMD EPYC).", "Together these used 51 vCPU-minutes."]}}